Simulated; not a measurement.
{"material": "amorphous B₀.₈Al₀.₂O₁.₅ on Si", "family": "amorphous insulators on silicon, germanium and other cubic channels", "design": {"channel": "Si", "host": "B", "guest": "Al", "share": 0.2, "nitrogen": 0}, "what": "one periodic stack of amorphous B₀.₈Al₀.₂O₁.₅ and Si(001), with two interfaces", "formula": "Al12B48O106Si88", "method": "A stack is periodic, with two abrupt interfaces on Si(001), and has no native oxide, interlayer, hydrogen or fixed charge. The insulator has just enough extra anions to take the electrons of the faces' cut bonds. The insulator was melted and quenched between the faces by the learned potential PET-MAD, with every mass set to 25 u, under restraints that keep the channel whole, its back bonds free of anions, the anions apart and the film unpolarised. Then r²SCAN relaxed it for up to about eight steps at one k-point, with the channel's inner planes held, and lined up the two sides by the potentials at their atoms. The insulator's edges are medians over 6 cells of the glass alone, which PET-MAD quenched and r²SCAN relaxed. They are from PBE0 with 1/ε∞ of exact exchange, in one snapshot of PET-MAD's zero-point and 300 K vibrations. The channel's edges are HSE06's at r²SCAN's lattice, with the valence edge raised as spin–orbit coupling raises r²SCAN's. The code is our DFT code, but for the channel's lattice and spin–orbit shift and the glass's ε∞, which are VASP's.", "check_against_measurements": {"summary": "This method failed its check, against internal photoemission from one group on 12 channels and photoemission from seven groups on silicon. Between channels, a change in the insulator's conduction edge over the channel's valence edge was 0.68 eV off (root mean square), where 0.5 was allowed and predicting no change gives 0.70. A change of insulator was 0.69 eV off for electrons, against 0.64, and 0.87 for holes, against 0.92. Without silica, both were about twice as far off as predicting no change. Against internal photoemission, the conduction edges of insulators other than silica lay 0.5 eV too low on silicon, on average, and 0.5 eV too high on germanium. Barriers for holes were 0.7 eV too high on average, and Al₂O₃'s and HfO₂'s on silicon 0.9 to 2.3 eV too high. Nine of the alloy channels weren't compared, SiGe among them. The channel's gap, which the barrier for electrons subtracts, is unchecked, as are the density, the permittivity and the bonds.", "properties": {}}, "caveats": ["The potential feels no long-range field, and it sets where the ions near the interface end up, and so the interface's dipole. Melting eight pairs again in r²SCAN moved their mean barriers by up to 0.7 eV, and the standard errors leave that out.", "A stack has a gap if r²SCAN gives it over 0.3 eV at its one k-point. The others are averaged in, and the mean is unsound if they are the majority.", "By our own rule, a cell is partly crystallised if its cations' strongest Bragg peak is over half a perfect crystal's. Glassy ones have 0.15 to 0.4 of it, and some lie between.", "The hybrid's gaps of these glasses can miss those of real films by about 2 eV either way. Silica's is 9.9 eV against a measured 8.9 (Afanas'ev and Stesmans, 2000)."], "this_stack": {"electron_barrier_ev": 3.589, "hole_barrier_ev": 4.611, "r2scan_gap_at_one_k_point_ev": 0.75}, "mean_of_all_stacks": {"electron_barrier_ev": 2.571, "hole_barrier_ev": 5.628, "percent_with_a_gap": 90.0}, "partly_crystallised": false, "strongest_bragg_peak_of_the_cations": 0.174, "mean_atom_of_the_channel_faces": {"bonds_to_insulator_anions": 1.938, "bonds_to_insulator_cations": 0.0, "bonds_along_the_face": 0.0, "share_with_under_four_bonds": 0.062}, "largest_force_left_ev_angstrom": 0.913, "quench_ps": 14.1, "structure_from_learned_potential": {"lattice_angstrom": [[10.88, 0.0, 0.0], [0.0, 10.88, 0.0], [0.0, 0.0, 34.476]], "sites_fractional": [["Si", 0.979, 0.9773, 0.3886], ["Si", 0.2903, 0.2845, 0.4011], ["Si", 0.0515, 0.5423, 0.3978], ["Si", 0.2507, 0.7505, 0.3866], ["Si", 0.4534, 0.9553, 0.3972], ["Si", 0.751, 0.2505, 0.3965], ["Si", 0.4918, 0.4957, 0.3893], ["Si", 0.777, 0.7757, 0.3834], ["Si", 0.1352, 0.3783, 0.3598], ["Si", 0.3722, 0.1233, 0.3592], ["Si", 0.1231, 0.876, 0.3504], ["Si", 0.3768, 0.6245, 0.3499], ["Si", 0.6283, 0.3714, 0.3549], ["Si", 0.8715, 0.1279, 0.3549], ["Si", 0.6118, 0.8756, 0.3557], ["Si", 0.8877, 0.6173, 0.3562], ["Si", 0.004, 0.2541, 0.3181], ["Si", 0.2512, 0.0063, 0.3154], ["Si", 0.9985, 0.7484, 0.3139], ["Si", 0.2482, 0.4964, 0.3147], ["Si", 0.4995, 0.2453, 0.3169], ["Si", 0.7465, 0.0009, 0.3162], ["Si", 0.5018, 0.7499, 0.3135], ["Si", 0.7523, 0.499, 0.3166], ["Si", 0.125, 0.125, 0.2761], ["Si", 0.375, 0.375, 0.2761], ["Si", 0.125, 0.625, 0.2761], ["Si", 0.375, 0.875, 0.2761], ["Si", 0.625, 0.125, 0.2761], ["Si", 0.875, 0.375, 0.2761], ["Si", 0.625, 0.625, 0.2761], ["Si", 0.875, 0.875, 0.2761], ["Si", 0.0, 0.0, 0.2367], ["Si", 0.25, 0.25, 0.2367], ["Si", 0.0, 0.5, 0.2367], ["Si", 0.25, 0.75, 0.2367], ["Si", 0.5, 0.0, 0.2367], ["Si", 0.75, 0.25, 0.2367], ["Si", 0.5, 0.5, 0.2367], ["Si", 0.75, 0.75, 0.2367], ["Si", 0.125, 0.375, 0.1972], ["Si", 0.375, 0.125, 0.1972], ["Si", 0.125, 0.875, 0.1972], ["Si", 0.375, 0.625, 0.1972], ["Si", 0.625, 0.375, 0.1972], ["Si", 0.875, 0.125, 0.1972], ["Si", 0.625, 0.875, 0.1972], ["Si", 0.875, 0.625, 0.1972], ["Si", 0.0, 0.25, 0.1578], ["Si", 0.25, 0.0, 0.1578], ["Si", 0.0, 0.75, 0.1578], ["Si", 0.25, 0.5, 0.1578], ["Si", 0.5, 0.25, 0.1578], ["Si", 0.75, 0.0, 0.1578], ["Si", 0.5, 0.75, 0.1578], ["Si", 0.75, 0.5, 0.1578], ["Si", 0.125, 0.125, 0.1183], ["Si", 0.375, 0.375, 0.1183], ["Si", 0.125, 0.625, 0.1183], ["Si", 0.375, 0.875, 0.1183], ["Si", 0.625, 0.125, 0.1183], ["Si", 0.875, 0.375, 0.1183], ["Si", 0.625, 0.625, 0.1183], ["Si", 0.875, 0.875, 0.1183], ["Si", 0.996, 0.9985, 0.0789], ["Si", 0.2533, 0.2485, 0.0789], ["Si", 0.9995, 0.4967, 0.0781], ["Si", 0.2478, 0.7536, 0.0795], ["Si", 0.4964, 0.9988, 0.0789], ["Si", 0.7526, 0.251, 0.0793], ["Si", 0.5022, 0.4967, 0.0804], ["Si", 0.7512, 0.7502, 0.0768], ["Si", 0.1285, 0.3703, 0.0395], ["Si", 0.371, 0.1193, 0.0384], ["Si", 0.1176, 0.8721, 0.0393], ["Si", 0.3764, 0.6241, 0.0439], ["Si", 0.6271, 0.3745, 0.0406], ["Si", 0.8709, 0.1228, 0.0394], ["Si", 0.6167, 0.8754, 0.0385], ["Si", 0.8748, 0.6177, 0.0372], ["Si", 0.0228, 0.2235, 0.0024], ["Si", 0.2219, 0.0126, 0.0001], ["Si", 0.0277, 0.7164, 0.0003], ["Si", 0.2419, 0.5174, 0.0042], ["Si", 0.5184, 0.2312, 0.0032], ["Si", 0.7189, 0.0227, 0.0015], ["Si", 0.5098, 0.7248, 0.0015], ["Si", 0.7228, 0.5183, 0.9983], ["O", 0.2091, 0.0058, 0.6714], ["O", 0.9733, 0.2922, 0.9638], ["B", 0.8999, 0.0245, 0.5207], ["B", 0.6481, 0.6956, 0.5168], ["O", 0.1532, 0.6511, 0.4081], ["B", 0.8421, 0.124, 0.579], ["O", 0.4516, 0.6834, 0.6848], ["O", 0.3871, 0.3995, 0.4042], ["O", 0.2651, 0.9424, 0.9618], ["Al", 0.7636, 0.4453, 0.7287], ["B", 0.465, 0.6556, 0.5626], ["O", 0.8736, 0.7819, 0.6339], ["O", 0.1438, 0.4158, 0.9029], ["Al", 0.4627, 0.4353, 0.5202], ["O", 0.0463, 0.0246, 0.4273], ["B", 0.5148, 0.434, 0.7344], ["O", 0.4071, 0.4751, 0.7513], ["O", 0.8207, 0.0969, 0.5403], ["O", 0.0604, 0.7509, 0.5996], ["O", 0.35, 0.8483, 0.4081], ["O", 0.3474, 0.1688, 0.5671], ["B", 0.8009, 0.7816, 0.6657], ["O", 0.5975, 0.2522, 0.655], ["O", 0.3314, 0.0391, 0.7778], ["B", 0.8915, 0.2451, 0.6927], ["O", 0.0135, 0.2086, 0.7739], ["O", 0.5623, 0.5832, 0.4204], ["O", 0.2616, 0.0156, 0.8623], ["O", 0.7665, 0.692, 0.5306], ["B", 0.0659, 0.3617, 0.6617], ["B", 0.9667, 0.6616, 0.9273], ["O", 0.5028, 0.3221, 0.555], ["O", 0.4579, 0.3089, 0.967], ["O", 0.3564, 0.5561, 0.8714], ["O", 0.9633, 0.3487, 0.548], ["B", 0.6756, 0.1973, 0.8834], ["B", 0.1835, 0.8862, 0.659], ["O", 0.0599, 0.8799, 0.4781], ["O", 0.7137, 0.2064, 0.8461], ["O", 0.6923, 0.7433, 0.8386], ["B", 0.2091, 0.3162, 0.8908], ["O", 0.3586, 0.2967, 0.5076], ["O", 0.1122, 0.8916, 0.8034], ["B", 0.0232, 0.4394, 0.9118], ["O", 0.1419, 0.2293, 0.5569], ["O", 0.8801, 0.1529, 0.9191], ["B", 0.019, 0.7015, 0.566], ["O", 0.505, 0.3841, 0.6974], ["O", 0.3254, 0.7592, 0.8975], ["B", 0.8376, 0.6794, 0.7313], ["O", 0.1351, 0.7076, 0.8419], ["O", 0.3256, 0.3375, 0.8767], ["O", 0.546, 0.4779, 0.48], ["O", 0.9257, 0.1549, 0.8352], ["O", 0.9758, 0.7466, 0.9565], ["B", 0.5785, 0.5792, 0.4608], ["O", 0.8371, 0.4935, 0.5153], ["O", 0.1669, 0.198, 0.8911], ["B", 0.3806, 0.5024, 0.7879], ["Al", 0.8083, 0.0147, 0.9191], ["O", 0.6444, 0.2919, 0.9049], ["B", 0.5613, 0.9884, 0.8926], ["Al", 0.7104, 0.1275, 0.6507], ["B", 0.8463, 0.5984, 0.5372], ["O", 0.8098, 0.2714, 0.79], ["O", 0.3982, 0.7656, 0.748], ["B", 0.0212, 0.2504, 0.5648], ["O", 0.6199, 0.6274, 0.9929], ["O", 0.7201, 0.4146, 0.6808], ["O", 0.8102, 0.1557, 0.6888], ["O", 0.3371, 0.1736, 0.6548], ["B", 0.3938, 0.0905, 0.7521], ["O", 0.922, 0.0503, 0.4821], ["B", 0.556, 0.1322, 0.4403], ["Al", 0.2543, 0.9579, 0.8142], ["O", 0.6691, 0.1651, 0.425], ["B", 0.9068, 0.8026, 0.8738], ["B", 0.2256, 0.1639, 0.5783], ["O", 0.9791, 0.2742, 0.6673], ["O", 0.9602, 0.9297, 0.5382], ["O", 0.8837, 0.3175, 0.729], ["B", 0.8158, 0.2092, 0.8247], ["B", 0.9219, 0.3883, 0.4456], ["O", 0.6627, 0.0722, 0.8979], ["B", 0.0713, 0.7968, 0.8244], ["O", 0.9255, 0.6944, 0.8915], ["O", 0.6204, 0.1309, 0.9881], ["O", 0.9333, 0.3567, 0.9011], ["Al", 0.6626, 0.448, 0.9132], ["O", 0.272, 0.5511, 0.643], ["B", 0.9991, 0.7917, 0.6316], ["B", 0.3595, 0.2108, 0.4737], ["O", 0.3189, 0.4803, 0.964], ["O", 0.8722, 0.8743, 0.4018], ["O", 0.7152, 0.9313, 0.8096], ["B", 0.2474, 0.0924, 0.6454], ["B", 0.6069, 0.9188, 0.682], ["O", 0.9531, 0.1763, 0.5884], ["Al", 0.4357, 0.6397, 0.9141], ["B", 0.367, 0.7389, 0.7834], ["Al", 0.4738, 0.1639, 0.6767], ["O", 0.0665, 0.7415, 0.5311], ["O", 0.4574, 0.1482, 0.728], ["O", 0.8145, 0.6909, 0.6925], ["O", 0.4074, 0.5605, 0.5444], ["Al", 0.3613, 0.6825, 0.6414], ["O", 0.6977, 0.5412, 0.8727], ["O", 0.5814, 0.0366, 0.6681], ["O", 0.9342, 0.6095, 0.5652], ["O", 0.8492, 0.3458, 0.416], ["O", 0.5308, 0.8733, 0.7095], ["O", 0.1444, 0.6243, 0.9923], ["O", 0.52, 0.0103, 0.4353], ["Al", 0.8108, 0.806, 0.8004], ["O", 0.1268, 0.3831, 0.6272], ["O", 0.939, 0.7983, 0.8328], ["O", 0.2659, 0.2413, 0.4448], ["O", 0.1414, 0.1396, 0.8243], ["O", 0.1189, 0.4474, 0.6863], ["O", 0.7566, 0.0994, 0.6054], ["O", 0.1918, 0.0978, 0.6098], ["O", 0.6225, 0.4414, 0.753], ["O", 0.3438, 0.6212, 0.7989], ["B", 0.1908, 0.1164, 0.8615], ["O", 0.3796, 0.4182, 0.8173], ["Al", 0.2921, 0.6983, 0.8505], ["O", 0.5558, 0.7191, 0.5412], ["B", 0.6118, 0.359, 0.6766], ["O", 0.4414, 0.7445, 0.9588], ["B", 0.043, 0.8562, 0.5178], ["O", 0.8475, 0.7811, 0.7541], ["O", 0.3468, 0.8181, 0.8148], ["B", 0.0101, 0.9839, 0.4635], ["O", 0.7746, 0.9565, 0.9638], ["O", 0.997, 0.4881, 0.4382], ["B", 0.9112, 0.3914, 0.5157], ["O", 0.502, 0.4899, 0.9298], ["O", 0.8608, 0.9057, 0.8873], ["O", 0.001, 0.5433, 0.9324], ["O", 0.4795, 0.9788, 0.9203], ["O", 0.1219, 0.1193, 0.9885], ["O", 0.9245, 0.3327, 0.4805], ["O", 0.7117, 0.8711, 0.6676], ["B", 0.4052, 0.2552, 0.5453], ["B", 0.0261, 0.1666, 0.8115], ["O", 0.0607, 0.8515, 0.6602], ["O", 0.445, 0.6918, 0.5991], ["O", 0.7489, 0.4686, 0.9553], ["O", 0.5613, 0.9197, 0.8595], ["Al", 0.3669, 0.8728, 0.9316], ["B", 0.4267, 0.4217, 0.9542], ["B", 0.2714, 0.0217, 0.5113], ["B", 0.4609, 0.7676, 0.7118], ["B", 0.1864, 0.4735, 0.651], ["B", 0.905, 0.2634, 0.7648], ["O", 0.2075, 0.9559, 0.5323], ["O", 0.565, 0.7005, 0.8919], ["O", 0.4833, 0.2156, 0.4568], ["O", 0.2755, 0.8144, 0.6486], ["B", 0.6519, 0.6551, 0.8689], ["O", 0.8458, 0.5659, 0.7469], ["B", 0.355, 0.4397, 0.8555], ["O", 0.6307, 0.6815, 0.4767], ["B", 0.9264, 0.2617, 0.9278], ["B", 0.6505, 0.873, 0.8368], ["O", 0.3365, 0.0846, 0.4875]]}, "structure_after_r2scan": {"lattice_angstrom": [[10.88, 0.0, 0.0], [0.0, 10.88, 0.0], [0.0, 0.0, 34.476]], "sites_fractional": [["Si", 0.9812, 0.9803, 0.3872], ["Si", 0.2859, 0.2794, 0.4003], ["Si", 0.0501, 0.5428, 0.3977], ["Si", 0.2487, 0.7508, 0.3864], ["Si", 0.4505, 0.9569, 0.3969], ["Si", 0.7458, 0.2521, 0.3988], ["Si", 0.4885, 0.4912, 0.3926], ["Si", 0.7828, 0.7825, 0.3811], ["Si", 0.1333, 0.3782, 0.3604], ["Si", 0.371, 0.1229, 0.3588], ["Si", 0.1225, 0.8759, 0.3496], ["Si", 0.3778, 0.6224, 0.352], ["Si", 0.6272, 0.3739, 0.3565], ["Si", 0.8669, 0.1304, 0.3562], ["Si", 0.6093, 0.8755, 0.356], ["Si", 0.8874, 0.6176, 0.3561], ["Si", 0.0017, 0.2543, 0.3183], ["Si", 0.2515, 0.0059, 0.3149], ["Si", 0.9984, 0.7484, 0.3134], ["Si", 0.249, 0.4963, 0.3154], ["Si", 0.5005, 0.2463, 0.3172], ["Si", 0.7466, 0.0012, 0.3165], ["Si", 0.5004, 0.7476, 0.3139], ["Si", 0.7512, 0.4984, 0.3166], ["Si", 0.125, 0.125, 0.2761], ["Si", 0.375, 0.375, 0.2761], ["Si", 0.125, 0.625, 0.2761], ["Si", 0.375, 0.875, 0.2761], ["Si", 0.625, 0.125, 0.2761], ["Si", 0.875, 0.375, 0.2761], ["Si", 0.625, 0.625, 0.2761], ["Si", 0.875, 0.875, 0.2761], ["Si", 0.0, 0.0, 0.2367], ["Si", 0.25, 0.25, 0.2367], ["Si", 0.0, 0.5, 0.2367], ["Si", 0.25, 0.75, 0.2367], ["Si", 0.5, 0.0, 0.2367], ["Si", 0.75, 0.25, 0.2367], ["Si", 0.5, 0.5, 0.2367], ["Si", 0.75, 0.75, 0.2367], ["Si", 0.125, 0.375, 0.1972], ["Si", 0.375, 0.125, 0.1972], ["Si", 0.125, 0.875, 0.1972], ["Si", 0.375, 0.625, 0.1972], ["Si", 0.625, 0.375, 0.1972], ["Si", 0.875, 0.125, 0.1972], ["Si", 0.625, 0.875, 0.1972], ["Si", 0.875, 0.625, 0.1972], ["Si", 0.0, 0.25, 0.1578], ["Si", 0.25, 0.0, 0.1578], ["Si", 0.0, 0.75, 0.1578], ["Si", 0.25, 0.5, 0.1578], ["Si", 0.5, 0.25, 0.1578], ["Si", 0.75, 0.0, 0.1578], ["Si", 0.5, 0.75, 0.1578], ["Si", 0.75, 0.5, 0.1578], ["Si", 0.125, 0.125, 0.1183], ["Si", 0.375, 0.375, 0.1183], ["Si", 0.125, 0.625, 0.1183], ["Si", 0.375, 0.875, 0.1183], ["Si", 0.625, 0.125, 0.1183], ["Si", 0.875, 0.375, 0.1183], ["Si", 0.625, 0.625, 0.1183], ["Si", 0.875, 0.875, 0.1183], ["Si", 0.9959, 0.9995, 0.0787], ["Si", 0.2527, 0.2494, 0.0789], ["Si", 0.0001, 0.497, 0.0781], ["Si", 0.2483, 0.7536, 0.0797], ["Si", 0.4966, 1.0, 0.0787], ["Si", 0.7529, 0.251, 0.0791], ["Si", 0.502, 0.4977, 0.0805], ["Si", 0.7513, 0.7504, 0.0769], ["Si", 0.1298, 0.3724, 0.0388], ["Si", 0.3723, 0.1233, 0.0382], ["Si", 0.1209, 0.8746, 0.0395], ["Si", 0.3782, 0.6267, 0.0436], ["Si", 0.6277, 0.3769, 0.0407], ["Si", 0.8724, 0.1252, 0.0384], ["Si", 0.6191, 0.8779, 0.0381], ["Si", 0.8761, 0.619, 0.0369], ["Si", 0.0255, 0.2255, 0.0015], ["Si", 0.2249, 0.0157, 0.0004], ["Si", 0.0314, 0.719, 0.0014], ["Si", 0.2445, 0.5204, 0.004], ["Si", 0.5189, 0.2364, 0.0031], ["Si", 0.7189, 0.0271, 0.0006], ["Si", 0.5137, 0.7263, 0.0016], ["Si", 0.7238, 0.5188, 0.9985], ["O", 0.2513, 0.0237, 0.6696], ["O", 0.9807, 0.2945, 0.9619], ["B", 0.9003, 0.0479, 0.5145], ["B", 0.616, 0.7047, 0.5222], ["O", 0.1508, 0.6524, 0.4081], ["B", 0.7929, 0.1336, 0.5678], ["O", 0.4735, 0.6937, 0.6882], ["O", 0.3849, 0.3917, 0.406], ["O", 0.272, 0.9485, 0.9619], ["Al", 0.7659, 0.4799, 0.7073], ["B", 0.4332, 0.6569, 0.5673], ["O", 0.8749, 0.8547, 0.6389], ["O", 0.1407, 0.4297, 0.8997], ["Al", 0.4326, 0.4337, 0.5266], ["O", 0.0592, 0.0282, 0.4237], ["B", 0.5263, 0.4558, 0.7259], ["O", 0.4239, 0.4726, 0.748], ["O", 0.7985, 0.1045, 0.5291], ["O", 0.0543, 0.799, 0.6036], ["O", 0.3481, 0.849, 0.4074], ["O", 0.2875, 0.1542, 0.5599], ["B", 0.7868, 0.8562, 0.6658], ["O", 0.5794, 0.2767, 0.6403], ["O", 0.3161, 0.023, 0.7632], ["B", 0.8688, 0.2595, 0.6788], ["O", 0.9791, 0.2329, 0.7618], ["O", 0.5533, 0.5682, 0.4274], ["O", 0.252, 0.047, 0.8464], ["O", 0.727, 0.7194, 0.5409], ["B", 0.0665, 0.3676, 0.6593], ["B", 0.9716, 0.6729, 0.9279], ["O", 0.4494, 0.3112, 0.562], ["O", 0.4634, 0.3139, 0.9656], ["O", 0.3649, 0.5666, 0.868], ["O", 0.9282, 0.3881, 0.5539], ["B", 0.6696, 0.2058, 0.8772], ["B", 0.1984, 0.907, 0.6641], ["O", 0.0934, 0.9206, 0.4816], ["O", 0.6903, 0.2103, 0.8381], ["O", 0.699, 0.7508, 0.8378], ["B", 0.2008, 0.3324, 0.8835], ["O", 0.3315, 0.3021, 0.5079], ["O", 0.116, 0.8857, 0.7973], ["B", 0.0206, 0.4503, 0.9105], ["O", 0.0927, 0.2505, 0.5625], ["O", 0.8808, 0.1614, 0.9164], ["B", 0.0095, 0.7526, 0.569], ["O", 0.5124, 0.385, 0.6913], ["O", 0.329, 0.7662, 0.8972], ["B", 0.8435, 0.7111, 0.7231], ["O", 0.1405, 0.7134, 0.8407], ["O", 0.3212, 0.3509, 0.8723], ["O", 0.5274, 0.4768, 0.4895], ["O", 0.9028, 0.1823, 0.8246], ["O", 0.9806, 0.7551, 0.9576], ["B", 0.5631, 0.5727, 0.4679], ["O", 0.8346, 0.5471, 0.5177], ["O", 0.1502, 0.2205, 0.8764], ["B", 0.3974, 0.5068, 0.7843], ["Al", 0.8045, 0.0266, 0.9174], ["O", 0.6489, 0.3016, 0.8992], ["B", 0.5613, 0.9958, 0.8882], ["Al", 0.6743, 0.1337, 0.6371], ["B", 0.828, 0.6457, 0.5426], ["O", 0.7682, 0.266, 0.7769], ["O", 0.459, 0.7772, 0.7533], ["B", 0.97, 0.2778, 0.5672], ["O", 0.6222, 0.6288, 0.9916], ["O", 0.7083, 0.4436, 0.6618], ["O", 0.7875, 0.1741, 0.6709], ["O", 0.3138, 0.2235, 0.6512], ["B", 0.3694, 0.0978, 0.7412], ["O", 0.9227, 0.0591, 0.4752], ["B", 0.5448, 0.1354, 0.4427], ["Al", 0.2569, 0.9555, 0.8049], ["O", 0.6557, 0.1764, 0.4276], ["B", 0.9135, 0.817, 0.8739], ["B", 0.1735, 0.1782, 0.5809], ["O", 0.9667, 0.2929, 0.6579], ["O", 0.9784, 0.9867, 0.5379], ["O", 0.8462, 0.3288, 0.716], ["B", 0.7863, 0.218, 0.8138], ["B", 0.9112, 0.4, 0.4485], ["O", 0.6608, 0.0823, 0.8937], ["B", 0.0763, 0.8001, 0.8221], ["O", 0.9364, 0.7106, 0.8918], ["O", 0.6196, 0.1353, 0.9877], ["O", 0.9308, 0.3671, 0.9009], ["Al", 0.6667, 0.4535, 0.9126], ["O", 0.2894, 0.546, 0.6602], ["B", 0.001, 0.8489, 0.6352], ["B", 0.3432, 0.2062, 0.4746], ["O", 0.3225, 0.4845, 0.9636], ["O", 0.8754, 0.8768, 0.402], ["O", 0.7185, 0.9317, 0.8043], ["B", 0.2416, 0.1241, 0.6457], ["B", 0.5778, 0.9632, 0.676], ["O", 0.8901, 0.1983, 0.5842], ["Al", 0.4408, 0.6465, 0.9132], ["B", 0.3937, 0.7428, 0.7832], ["Al", 0.454, 0.2202, 0.673], ["O", 0.061, 0.7856, 0.5349], ["O", 0.4265, 0.1794, 0.7234], ["O", 0.7824, 0.7958, 0.7001], ["O", 0.3775, 0.5547, 0.5529], ["Al", 0.3609, 0.6853, 0.65], ["O", 0.7057, 0.5521, 0.8733], ["O", 0.538, 0.0759, 0.6631], ["O", 0.9158, 0.6688, 0.5698], ["O", 0.8459, 0.3427, 0.4197], ["O", 0.5194, 0.9037, 0.7044], ["O", 0.1464, 0.6263, 0.9913], ["O", 0.5121, 0.0138, 0.4356], ["Al", 0.8193, 0.8078, 0.8005], ["O", 0.129, 0.4161, 0.628], ["O", 0.9467, 0.8123, 0.8329], ["O", 0.2574, 0.2321, 0.4438], ["O", 0.1165, 0.1675, 0.8102], ["O", 0.1315, 0.4134, 0.6907], ["O", 0.6964, 0.1023, 0.5897], ["O", 0.1583, 0.1242, 0.6155], ["O", 0.6373, 0.4947, 0.7368], ["O", 0.3584, 0.6254, 0.7942], ["B", 0.1746, 0.1432, 0.8456], ["O", 0.3971, 0.4263, 0.8145], ["Al", 0.2964, 0.7084, 0.8501], ["O", 0.5114, 0.722, 0.5422], ["B", 0.6067, 0.3771, 0.662], ["O", 0.4474, 0.7492, 0.9582], ["B", 0.0792, 0.9099, 0.5234], ["O", 0.8716, 0.7472, 0.7597], ["O", 0.3544, 0.8217, 0.8133], ["B", 0.0264, 0.0017, 0.4616], ["O", 0.7696, 0.9653, 0.9614], ["O", 0.9935, 0.491, 0.4384], ["B", 0.8911, 0.4359, 0.5196], ["O", 0.5038, 0.4949, 0.9279], ["O", 0.8589, 0.918, 0.8855], ["O", 0.9974, 0.5523, 0.9319], ["O", 0.4783, 0.9834, 0.9153], ["O", 0.1239, 0.1204, 0.9876], ["O", 0.8981, 0.3677, 0.4861], ["O", 0.6877, 0.936, 0.6578], ["B", 0.3593, 0.2517, 0.5453], ["B", 1.0, 0.1938, 0.7995], ["O", 0.071, 0.9034, 0.6632], ["O", 0.4186, 0.6976, 0.604], ["O", 0.7487, 0.4669, 0.9555], ["O", 0.5651, 0.9282, 0.8548], ["Al", 0.3731, 0.877, 0.9322], ["B", 0.4297, 0.4265, 0.9532], ["B", 0.2631, 0.0499, 0.5251], ["B", 0.4847, 0.7845, 0.713], ["B", 0.1985, 0.4692, 0.6589], ["B", 0.8651, 0.2736, 0.7521], ["O", 0.1977, 0.963, 0.5406], ["O", 0.5683, 0.7105, 0.8906], ["O", 0.4702, 0.211, 0.4622], ["O", 0.2686, 0.8085, 0.6631], ["B", 0.6577, 0.6646, 0.8687], ["O", 0.8667, 0.5945, 0.7127], ["B", 0.3625, 0.45, 0.8522], ["O", 0.6144, 0.6777, 0.4827], ["B", 0.9282, 0.2689, 0.9264], ["B", 0.6548, 0.8795, 0.833], ["O", 0.3141, 0.0867, 0.4925]]}, "definitions": "The barrier for holes is the channel's valence edge less the insulator's, and that for electrons is the insulator's conduction edge less the channel's. By our own rule, the glass's valence edge passes over one filled level for every 20 anions, which in oxides usually puts it 0.2 to 0.7 eV under the highest, and with nitrogen can put it further. Its conduction edge passes over up to as many empty levels that are spread over fewer than ten atoms.", "run_times": ["r²SCAN and HSE06 on the channel's crystal in our DFT code (8 atoms): 26 s on 16 vCPUs (Intel Xeon).", "melt, quench and vibrations of the glass with PET-MAD, 6 runs (125 atoms): 2,141 to 2,921 s each on 4 vCPUs (AMD EPYC).", "r²SCAN relaxation of the glass in our DFT code, 6 runs (125 atoms): 354 to 1,582 s each on 16 vCPUs (AMD EPYC, Intel Xeon).", "levels of the glass in our DFT code, once with HSE06 and twice with dielectric-dependent PBE0, 6 runs (125 atoms): 179 to 398 s each on 16 vCPUs (AMD EPYC, Intel Xeon).", "melt and quench of the insulator on the channel with PET-MAD, 10 runs (254 atoms): 858 to 1,445 s each on 16 vCPUs (AMD EPYC, Intel Xeon).", "r²SCAN relaxation of the stack in our DFT code, 10 runs (254 atoms): 155 to 271 s each on 16 vCPUs (AMD EPYC, Intel Xeon)."]}